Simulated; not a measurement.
{"material": "amorphous Nb₅₃Ba₂₇Si₂₀ oxide", "nominal_atomic_percent": {"Ba": 9.02, "Nb": 17.7, "O": 66.61, "Si": 6.68}, "how_its_cells_were_made": "The learned potential PET-MAD-S 1.6 cooled 6 melts of about 102 atoms (starting temperature 3700 to 4200 K) at 81 to 92 K/ps, with its pressure corrected to DFT's, to 45% of their starting temperature, and then to 300 K in a few ps. VASP, in r²SCAN+rVV10 without spin, then relaxed each glass's atoms and volume at 0 K. Springs kept the hot anions from pairing. So fast a quench leaves more disorder than a real glass has, and the composition may really crystallise or unmix.", "cell": "Number 1 of 6. One cell's values scatter about the glass's.", "atoms_in_the_cell": {"Ba": 9, "Nb": 18, "O": 68, "Si": 7}, "structure": {"method": "A learned potential's quench, last relaxed in r²SCAN+rVV10 by our DFT code.", "cubic_cell_side_angstrom": 11.728, "positions_angstrom": {"Ba": [[5.77, 11.58, 3.85], [7.67, 9.49, 0.87], [4.49, 5.6, 6.96], [6.15, 5.09, 11.24], [9.37, 1.21, 10.74], [1.98, 6.37, 2.33], [1.73, 0.63, 6.11], [5.16, 1.46, 7.9], [10.85, 3.17, 4.09]], "Nb": [[10.27, 8.56, 3.6], [1.33, 0.94, 2.33], [7.71, 9.09, 9.2], [9.84, 6.01, 10.22], [8.08, 4.44, 7.6], [11.4, 9.48, 7.28], [3.58, 3.24, 4.43], [7.0, 3.93, 4.04], [5.11, 9.72, 7.05], [8.57, 5.96, 2.19], [5.81, 1.33, 0.3], [1.28, 1.71, 9.66], [8.45, 11.23, 6.98], [7.5, 7.84, 6.1], [0.37, 6.09, 6.96], [2.26, 5.55, 9.88], [5.55, 7.29, 2.99], [0.53, 3.78, 0.24]], "O": [[11.33, 4.98, 5.86], [6.37, 8.15, 7.85], [2.13, 2.38, 1.0], [2.56, 1.7, 8.36], [10.94, 7.41, 11.15], [11.02, 1.8, 6.14], [8.36, 5.0, 9.52], [6.74, 10.92, 7.9], [3.94, 8.23, 6.55], [1.69, 3.55, 10.1], [4.28, 10.32, 8.72], [7.56, 7.54, 2.45], [1.8, 6.91, 5.8], [6.49, 6.82, 4.96], [5.54, 9.08, 2.78], [8.11, 6.24, 7.08], [4.37, 11.06, 6.12], [7.94, 3.79, 5.73], [11.46, 9.54, 4.99], [7.1, 2.39, 11.3], [8.02, 0.05, 5.38], [0.52, 8.65, 2.87], [10.91, 5.99, 8.73], [8.54, 10.48, 10.06], [6.06, 9.37, 10.42], [5.2, 0.21, 10.56], [1.24, 11.25, 3.71], [5.24, 4.26, 4.79], [4.2, 1.8, 5.39], [8.89, 1.16, 7.93], [11.34, 1.27, 2.19], [4.04, 5.64, 9.7], [1.0, 9.39, 11.41], [8.69, 9.21, 7.48], [4.66, 6.76, 1.52], [8.83, 4.37, 3.2], [10.77, 4.56, 11.09], [6.83, 0.15, 1.23], [11.11, 7.66, 6.74], [0.26, 4.24, 1.96], [8.99, 8.25, 4.98], [9.76, 3.49, 7.85], [0.02, 2.03, 11.31], [10.21, 6.82, 2.78], [2.59, 4.19, 5.54], [9.58, 9.79, 2.57], [4.56, 3.09, 0.05], [6.48, 9.45, 5.66], [2.02, 11.27, 1.19], [11.37, 9.1, 9.16], [1.76, 11.73, 10.36], [6.38, 3.88, 8.0], [6.79, 2.32, 3.38], [3.58, 9.97, 11.25], [1.96, 2.08, 3.72], [2.46, 9.23, 4.59], [1.56, 7.35, 9.87], [11.38, 1.54, 8.7], [10.41, 11.04, 7.0], [8.44, 7.63, 10.04], [4.45, 1.43, 1.86], [1.35, 9.99, 7.15], [3.62, 3.93, 2.51], [6.64, 5.29, 2.6], [8.65, 5.79, 0.39], [1.81, 5.28, 8.05], [1.8, 5.31, 0.04], [3.87, 7.06, 4.19]], "Si": [[2.08, 10.58, 11.47], [1.04, 9.69, 3.99], [10.29, 1.99, 7.52], [4.79, 10.36, 10.25], [2.99, 7.88, 5.29], [3.67, 2.79, 1.36], [0.33, 8.3, 10.4]]}}, "density": {"method": "The volume that VASP's r²SCAN+rVV10 gave after the learned potential's quench.", "known_error": "It was 4% from the measured density (root mean square) in 45 oxide glasses and dense films.", "g_per_cm3": 4.32}, "thermal_conductivity": {"method": "Calculated by the harmonic theory of Allen and Feldman, in r²SCAN+rVV10 without spin, by our plane-wave PAW DFT code. That relaxed the cell's atoms again at its volume, to 0.003 eV/Å, and found its force constants by perturbation theory, at 500 eV and Γ. They were interpolated to 4×4×4 wavevectors, with the long-ranged forces of the Born charges. A mode's diffusivity sums its couplings to the others by the heat flux, and we gave that sum's delta function a Gaussian's standard deviation of 1 meV, which is four spacings of the lower half of the modes. The modes have Bose–Einstein statistics, and the structure is frozen at every temperature. Anharmonicity, the long free paths of sound waves, any electrons' heat and a film's interfaces are left out.", "known_error": "It usually reads low, and it failed its check on films. For about 55 bulk oxide glasses at room temperature, it gave a median 0.8 of the measured value, and 0.65 to 1.1 for eight in ten. About a quarter of those were measured as diffusivities, which we multiplied by our own heat capacities. For 19 oxide and nitride films the median was 0.8 too, but that range was 0.5 to 1.6, and it predicted the changes between one laboratory's films no better than assuming none. In–Zn and In–Ga–Zn oxides read 0.45 to 0.75, and no oxide of Hf or Zr could be checked. Other temperatures are nearly unchecked, and the cold values can be much lower still, as Si₃N₄'s was at 100 K.", "at_300_k_w_per_m_k": 0.587, "along_x_y_and_z_at_300_k_w_per_m_k": [0.573, 0.591, 0.596], "by_temperature_w_per_m_k": {"100 K": 0.355, "150 K": 0.447, "200 K": 0.509, "250 K": 0.554, "300 K": 0.587, "400 K": 0.632, "500 K": 0.659, "600 K": 0.676}}, "dielectric_response": {"method": "Perturbation theory in r²SCAN+rVV10 by our DFT code, on a shifted 2×2×2 mesh, with the ions' part from the harmonic modes at Γ. One soft mode can dominate that part in a cell.", "known_error": "These weren't themselves checked against measurements. In 356 oxide cells both constants were a median 2% above those of a method in VASP, whose static constant erred by about 25% against measured oxides. That one was 1.6 to 1.8 times too high for five of nine films with much La or Zr, and only 0.4 to 0.6 of the four highest measured constants, those of Nb₂O₅, SrTa₂O₆, LaLuO₃ and a bismuth borate.", "electronic_dielectric_constant": 3.47, "static_dielectric_constant": 13.3, "mean_born_charges_e": {"Ba": 2.89, "Nb": 5.1, "O": -2.11, "Si": 3.66}}, "run_times": ["r²SCAN+rVV10 relaxation, perturbation theory with a field and Allen–Feldman sums in our DFT code (102 atoms): 696 s on 16 vCPUs (AMD EPYC)."]}